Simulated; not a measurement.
{"formula": "Tl2SnF6", "space_group": "P-3m1", "property": "lattice thermal conductivity", "of": {"temperature_K": 300}, "method": {"name": "the phonons' Boltzmann equation with three-phonon, four-phonon and isotope scattering, and wave-like tunnelling between branches, on forces from r²SCAN", "program": "The DFT code, phono3py 4.13 and FourPhonon 1.3, with our own scripts for the force constants", "known_error": "In our tests near 300 K, some in PBEsol, crystals that were too anharmonic for this method or had imaginary modes came out at 0.3 to 4 times the measured value."}, "notes": ["The crystal is taken as perfectly ordered, and any mixing of its elements on one kind of site, as in a solid solution, would usually lower the conductivity, and greatly if their masses differ widely.", "Wavevectors q are in the reciprocal axes of the conventional cell.", "The vibrations are calculated without spin–orbit coupling, which can shift them with such heavy atoms.", "The remaining notes are on the crystal's structure and ground state.", "Without spin–orbit coupling, the gap in r²SCAN of a halide of Tl or Pb is typically about 10% too narrow.", "With spin–orbit coupling a gap in r²SCAN is usually too narrow, so it needn't be nearer the real one than the gap without."], "caution": "Some of these results are doubtful; see the notes after them.", "structure": {"cell": {"a": 6.042, "c": 4.798}, "sites": [["Tl", "2d", "1/3", "2/3", 0.3124], ["Sn", "1a", 0, 0, 0], ["F", "6i", 0.1574, 0.8426, 0.7715]], "relaxed_in": "r²SCAN", "starting_structure": "a calculated one from the Materials Project"}, "values": {"conductivity_W_per_m_K": null}, "ground_state": {"method": "r²SCAN", "program": "dft", "energy_above_hull_meV_per_atom": 0, "magnetic_order": "none"}, "notes_on_the_results": {"notes": ["The conductivity isn't settled, since at 300 K the calculated widths of its phonons are on average 24.8% of their frequencies, counting none as over 100%, and we trust this perturbation theory only up to 8%. Without four-phonon scattering, whose calculated rates are unsure once they are so high, the mean width would be 8.5%. The fitted force constants give no imaginary phonon.", "The solution itself came to 0.40 W/(m K), as a mean over directions. That and the figures below may be far off, and count as no values. In our tests, crystals that were too anharmonic mostly came out at 0.4 to 0.9 times their measured conductivities, but CuI at 4 times. The force constants were fitted to the forces in 100 randomly displaced supercells, with Born charges found by perturbation theory with r²SCAN.", "By direction, the solution came to 0.41 W/(m K) in the plane of a and b, and 0.39 along c.", "The heat capacity is 2.18 MJ/(m³ K). In displacements as large as classical thermal motion's, the cubic forces are 19% of the harmonic ones. The strongest bonds set that figure, which says little of a loosely held atom. Over all the modes, most of which carry little heat, the phonons' widths are on average 24.8% of their frequencies, and would be 8.5% without four-phonon scattering. Four-phonon collisions make 45% of the scattering of those that carry the heat.", "Half of the heat is carried by phonons below 43 cm⁻¹, and nine tenths below 258, in a spectrum that reaches 572 and whose widest gap runs from 271 to 444. Half is carried by free paths of over 0.65 nm, in modes that hold 3.8% of the heat capacity. Half is carried by phonons that are faster than 1.1 km/s, and half by those that live longer than 0.69 ps. These medians follow whichever modes still carry the heat, so more scattering can raise them.", "By frequency, in steps of 100 cm⁻¹ from zero, the shares of the heat are 64, 9, 20, 0, 2 and 5%. By branch, counted from the lowest at each wavevector, the first 6 carry 14, 15, 17, 4, 2 and 4%, and the other 21 together 44%.", "These are the 8 modes with the largest shares of the heat on this mesh of 1,053 wavevectors, each with its number of equivalent wavevectors, its frequency, speed and lifetime, and their joint share: branch 3 at q = (1/9, 0, 0), ×6, 18 cm⁻¹, 2.5 km/s, 3.6 ps, 5.0%; branch 1 at q = (1/9, 0, 0), ×6, 8 cm⁻¹, 1.2 km/s, 8.9 ps, 2.5%; branch 3 at q = (0, 0, 1/13), ×2, 13 cm⁻¹, 2.4 km/s, 8.2 ps, 2.5%; branch 3 at q = (0, 1/9, 1/13), ×6, 23 cm⁻¹, 2.4 km/s, 2.5 ps, 2.4%; branch 2 at q = (1/9, 0, 0), ×6, 10 cm⁻¹, 1.3 km/s, 5.9 ps, 2.2%; branch 3 at q = (1/9, 0, 1/13), ×6, 22 cm⁻¹, 2.3 km/s, 2.4 ps, 2.1%; branch 2 at q = (1/9, 0, 1/13), ×6, 12 cm⁻¹, 1.4 km/s, 4.6 ps, 1.4%; branch 1 at q = (1/9, 0, 1/13), ×6, 12 cm⁻¹, 1.2 km/s, 5.3 ps, 1.4%. The modes nearest Γ also stand for the longer waves that the mesh misses, so their shares, and those of the lowest frequencies, depend on the mesh. The four-phonon rates are sampled at random, so the lifetime and share of a mode that is scattered mostly that way can be far off.", "It would be 43% higher without four-phonon scattering, the same with one isotope of each element, and the same by relaxation times. Tunnelling between modes gives 64% of it, or 0.26 W/(m K), which is left out of the shares of the heat above. Our own correction for the longest sound waves, which phono3py's mesh samples poorly, gives 3% of the conductivity. In grains of 100 nm, whose walls scatter every phonon, it is 0.40 W/(m K), or 100% as much. Of the heat in those grains, tunnelling aside, half is carried below 45 cm⁻¹ and nine tenths below 258, and the lowest three branches carry 43%. With the bulk crystal's tunnelling, the conductivity within such a grain is 0.40 W/(m K) along a, 0.40 along b and 0.39 along c. Tunnelling isn't calculated again for the mean values without four-phonon scattering, with one isotope of each element and in grains, but is held at 0.26 W/(m K).", "By the fitted force constants, the lowest optical mode at Γ is 36 cm⁻¹, moving the atoms mostly along c, with 100% of its kinetic energy on Tl; and the lowest mode of the waves that double the cell, at L, is 26 cm⁻¹, with 99% of its kinetic energy on Tl. Under 40 cm⁻¹ the fit can be off by tens of cm⁻¹, and can hide a weak instability.", "At 300 K its phonons are strongly damped. Heat then also shifts their frequencies, which is left out, and can change the value by a third or more.", "A separate calculation of its harmonic spectrum, by frozen waves, found no imaginary mode at its own wavevectors.", "The remaining notes are on the crystal's structure and ground state.", "Learned potentials relaxed some other structures of this formula and put them higher, and DFT didn't calculate them, so one may still be lower."]}, "run_times": {"this_property": ["Drawing of randomly displaced supercells: 1 s on 4 vCPUs (AMD EPYC).", "r²SCAN single point, 80 runs: from 7 s (27 atoms, 2×2×2 k-mesh) to 28 s (45 atoms, 6 k-points) on 4 vCPUs, summing to 22 min.", "r²SCAN single point, 24 runs (45 atoms): from 7 s to 13 s (both of those: 2×2×2 k-mesh) on 16 vCPUs (AMD EPYC), summing to 4.2 min.", "r²SCAN DFPT permittivity and Born charges with their ground state (9 atoms, 80 k-points, further k-points of its own for the field's response): 20 s on 4 vCPUs (AMD EPYC).", "phono3py and FourPhonon, phonon Boltzmann transport with three-phonon scattering and randomly sampled four-phonon processes, after a fit of force constants to given forces (9 atoms, 1,053 three-phonon q-points): 4.2 min on 16 vCPUs (Intel Xeon).", "Together these used 3.7 vCPU-hours."]}}